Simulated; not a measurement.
{"title": "the dangling bond of (*Ge)(*GeH)₂Ge• taking Cl from HCl, on Ge(110), with one H on each top Ge atom", "sort": "a dangling bond's halogenation", "process": "chemical etching, by neutral molecules or atoms in a vacuum, with no ions, light or solvent", "equation": "(*Ge)(*GeH)₂Ge• + HCl(g) → (*Ge)(*GeH)₂GeCl + H(g)", "notation": "A star marks an atom that is bound to the rest of the solid, a dot a dangling bond, and (g) one molecule or atom in the gas.", "surface": "Ge(110), with one H on each top Ge atom. On the reacting Ge atom, H was taken off, which leaves a dangling bond.", "molecules": ["HCl, hydrogen chloride"], "series": [{"series": "A dangling bond takes a halogen from a molecule (the surface: Ge(110), with one H on each top Ge atom; the site: 1; the atom's end groups: none; the atom's bonds to the solid: 3)", "what_changes": "the etchant", "here": "HCl"}, {"series": "A dangling bond takes a halogen from a molecule (the etchant: HCl; the atom's end groups: none; the atom's bonds to the solid: 3)", "what_changes": "the surface and its site", "here": "Ge(110), with one H on each top Ge atom; site 1; (*Ge)(*GeH)₂Ge"}], "method": {"slab": "The slab was cut from the bulk crystal, with 5 atomic layers and an H-capped back. The lowest layer and its H are held. For this record DFT relaxed all but the 24 held atoms of the slab's 83 (Ge₆₀H₂₃), in a periodic cell of 12.00 by 11.31 Å at 90° (1.36 nm²) that is 27.5 Å high.", "dft": "Plane-wave PAW DFT, with a cutoff of 510 eV (around which the plane waves fade out), a 2×2 mesh of k-points shifted from Γ by 0.5 and 0.5 of a step, Gaussian smearing of 0.01 eV and a dipole correction. Each gas is one molecule in a box, at the same cutoff. Structures were converged on r²SCAN+rVV10's own forces, to 0.03 eV/Å unless a doubt says otherwise, by our optimiser, in which a learned potential only chooses the next point. Each energy is then a single point with a search for lower electronic states, magnetic ones included. The values in HSE06-D3(BJ), rev-vdW-DF2 and RPBE are such single points on r²SCAN+rVV10's structures, and not those methods' own minima or saddles. RPBE has no dispersion term, so can put a state that dispersion binds, as it does a large adsorbed molecule, far too high.", "search": "Paths were searched with the potential PET-MAD (PET-MAD-S 1.6, learned from r²SCAN without spin), with D3(BJ) added. From 1 choice of reacting atoms it relaxed 336 poses with the bonds half made, tried to climb from 48 of them to saddles, and drove the bonds from 30 other starts, and found 8 paths, repeats included. 3 of the lowest paths were then tried in DFT. A path, or another reaction altogether, may exist. Beside those counts, a second search from 40 new starts, with another learned potential, offered DFT one further path. The lowest product was also sought by a second search, from new starts.", "zero_point_terms": "They are harmonic, from the vibrations of 8 atoms at and around the reacting bonds, with all the others held.", "warnings": "The optimiser's points go through the program's interface for dynamics, which can warn of a trajectory's energy whenever the search jumps to an unrelated structure. A real change of electronic state at a given structure shows against its single point, and is then listed as a doubt."}, "known_errors": ["For five abstractions of H from silanes and germane by H or Br atoms in the gas, whose measured activation energies are 0.03 to 0.22 eV, r²SCAN+rVV10 and HSE06-D3(BJ) gave no barrier, and CCSD(T) on r²SCAN+rVV10's paths was 67% too low, so all missed our mark.", "In a random 44 steps with a whole barrier, a harder search from another seed moved that by a mean 0.04 eV (3%), and lowered no highest saddle by over 0.05 eV, but in two it found only a barrier 0.3 or 0.5 eV (5 or 48%) higher. Of eight with a partial or stray path, it lowered one by 1.05 eV (75% of those barriers' mean). Of 11 with no barrier, it gave a saddle in one. ", "Energies are electronic ones, extrapolated to no smearing, with no zero-point, thermal or entropy terms and no spin–orbit coupling. They hold for this slab and coverage, and the slab's size wasn't varied for this case."], "doubts": ["Semilocal DFT spreads an unpaired electron too widely, which usually lowers a radical's barriers, and can remove them."], "reacting_bonds": {"mechanism_searched": "The reacting Ge atom takes Cl from the molecule, whose rest leaves as a radical. Its taking H instead wasn't searched, and may be easier.", "where_the_product's_search_began": "directly", "bonds_to_form": ["Ge49–Cl84"], "bonds_to_break": ["Cl84–H85"]}, "outcome": "No path for this step was found, so the barrier is unknown. The search ended thus: “The search hadn't ended after 540 DFT calculations.” The product is the lowest that a separate search with the potential found, relaxed by DFT.", "values": [{"quantity": "barrier", "definition": "No path was found.", "eV": null}, {"quantity": "adsorption energy", "definition": "The energy of the adsorbed complex less that of the reactants apart. It's negative where the gas binds, before it reacts. Only places near the reacting sites were searched.", "eV": {"r²SCAN+rVV10": -0.22, "HSE06-D3(BJ)": -0.26, "rev-vdW-DF2": -0.22, "RPBE": 0.0}, "agreement": "The slab's 3 methods with dispersion agree on the sign, and span 0.04 eV, or 18% of r²SCAN+rVV10's value.", "zero_point_term_to_add_eV": {"r²SCAN+rVV10": 0.02}}, {"quantity": "reaction energy", "definition": "The energy of the products apart less that of the reactants apart. It's negative where the step releases energy.", "eV": {"r²SCAN+rVV10": 0.76, "HSE06-D3(BJ)": 0.67, "rev-vdW-DF2": 0.94, "RPBE": 1.13}, "agreement": "The slab's 3 methods with dispersion agree on the sign, and span 0.27 eV, or 36% of r²SCAN+rVV10's value. RPBE, without dispersion, has the same sign as r²SCAN+rVV10.", "zero_point_term_to_add_eV": {"r²SCAN+rVV10": -0.15}}], "states": {"about": "All of these are r²SCAN+rVV10's, unless a key names another method. An atom's number is its place in the cell, and a bonded neighbour is any atom within about 1.3 times the sum of the covalent radii, which at a saddle can be a mere contact. Energies count from the surface before the step, with any arriving gas far away. Stiff vibrations are the harmonic ones above 1300 cm⁻¹, of the atoms around the reacting bonds alone. Bader's charges are left out where their basins were doubtful, and on a slab with covalent bonds between like atoms, where their signs can mislead. Löwdin's are on another scale, and are too positive by the electrons that their orbitals miss, as their mean shows. Atoms' moments are Hirshfeld's. A slab's gap and edges are those of the whole thin slab at its k-points, surface states and underside included, so they aren't the material's own. Those points omit Γ, so they can overstate even the slab's gap, and serve only to compare states. Where a molecule has no bound empty level, its LUMO is a state of its box. The dipole is the whole cell's, and is positive where its positive end is on top.", "in_order": [{"state": "the surface before the step", "is": "a minimum", "stiff_vibrations_per_cm": [2039, 2042], "bonded_neighbours_Å": {"Ge49": "Ge55 2.43, Ge57 2.43, Ge45 2.44"}, "loewdin_charges_e": {"Ge49": 0.01, "mean of all atoms": 0.03}, "moments_muB": {"cell": 1.0, "Ge49": 0.53}, "gap_eV": {"r²SCAN+rVV10": 0.83, "HSE06-D3(BJ)": 1.16}, "band_edges_from_the_vacuum_eV": {"r²SCAN+rVV10": {"highest_filled": -4.86, "lowest_empty": -4.03}, "HSE06-D3(BJ)": {"highest_filled": -5.02, "lowest_empty": -3.85}}, "dipole_e_Å": -0.02}, {"state": "the arriving gas", "is": "a molecule of HCl", "lengths_Å": {"Cl84–H85": 1.28}, "stiff_vibrations_per_cm": [2972], "bonded_neighbours_Å": {"Cl84": "H85 1.28", "H85": "Cl84 1.28"}, "loewdin_charges_e": {"Cl84": -0.19, "H85": 0.28, "mean of all atoms": 0.05}, "homo_lumo_gap_eV": {"r²SCAN+rVV10": 7.77, "HSE06-D3(BJ)": 8.29}}, {"state": "the adsorbed complex", "is": "a minimum off the path, the lowest that was found with the gas whole, which may lie at another site", "energy_eV": -0.22, "lengths_Å": {"Cl84–H85": 1.32, "H85–Ge49": 2.34, "Cl84–Ge49": 3.66}, "stiff_vibrations_per_cm": [2047, 2050, 2381], "bonded_neighbours_Å": {"Ge49": "Ge57 2.43, Ge55 2.43, Ge45 2.43", "Cl84": "H85 1.32", "H85": "Cl84 1.32"}, "loewdin_charges_e": {"Ge49": 0.0, "Cl84": -0.22, "H85": 0.21, "mean of all atoms": 0.03}, "moments_muB": {"cell": 1.0, "Ge49": 0.42}, "gap_eV": {"r²SCAN+rVV10": 0.67, "HSE06-D3(BJ)": 0.98}, "dipole_e_Å": -0.28}, {"state": "the surface after the step", "is": "a minimum", "lengths_Å": {"Ge49–Cl84": 2.21}, "stiff_vibrations_per_cm": [2050, 2052], "bonded_neighbours_Å": {"Ge49": "Cl84 2.21, Ge57 2.43, Ge55 2.43, Ge45 2.44", "Cl84": "Ge49 2.21"}, "loewdin_charges_e": {"Ge49": 0.31, "Cl84": -0.28, "mean of all atoms": 0.03}, "gap_eV": {"r²SCAN+rVV10": 2.13, "HSE06-D3(BJ)": 2.49}, "band_edges_from_the_vacuum_eV": {"r²SCAN+rVV10": {"highest_filled": -5.2, "lowest_empty": -3.07}, "HSE06-D3(BJ)": {"highest_filled": -5.37, "lowest_empty": -2.89}}, "dipole_e_Å": -0.17}, {"state": "the leaving gas", "is": "an atom of H", "bonded_neighbours_Å": {"H85": "none"}, "loewdin_charges_e": {"H85": 0.0, "mean of all atoms": 0.0}, "moments_muB": {"molecule": 1.0, "H85": 1.0}}]}, "structures": {"about": "Positions in Å of the reacting groups and the atoms that hold them, with the vacuum along +z. The minima and saddles are r²SCAN+rVV10's. The slab is periodic in its plane, so two bonded atoms may be printed a cell apart.", "the surface before the step": "Ge45 6.00 0.01 13.24; Ge49 6.00 1.42 15.22; Ge55 4.01 2.81 15.20; Ge57 7.99 2.81 15.20", "the surface after the step": "Ge45 6.00 -0.02 13.21; Ge49 6.00 1.49 15.12; Ge55 3.97 2.84 15.19; Ge57 8.03 2.84 15.19; Cl84 6.00 0.25 16.94"}, "run_times": ["r²SCAN+rVV10 relaxation, with the learned potential PET-MAD choosing the steps, 13 runs (83 to 85 atoms): 210 to 1,885 s each on 16 vCPUs (AMD EPYC, Intel Xeon).", "r²SCAN+rVV10 single point, with a search for lower electronic states, 13 runs (83 to 85 atoms): 180 to 644 s each on 16 vCPUs (AMD EPYC, AMD EPYC 9755, Intel Xeon, Intel Xeon 6975P-C, Intel Xeon Platinum 8259CL, Intel Xeon Platinum 8375C).", "search for the step's paths with the learned potential PET-MAD and D3(BJ), 2 runs (85 atoms): 3,637 to 3,649 s each on 16 vCPUs (AMD EPYC).", "starts for a second search with the learned potential PET-MAD and D3(BJ), 2 runs (85 atoms): 269 to 329 s each on 8 vCPUs (AMD EPYC).", "searches for saddles and their ends with a learned potential, and not DFT, 2 runs (85 atoms): 31 to 47 s each on one shared H100.", "single points on a second search's paths with the learned potential PET-MAD and D3(BJ), 2 runs (85 atoms): 34 to 35 s each on 4 vCPUs (AMD EPYC, Intel Xeon).", "r²SCAN+rVV10 relaxation of a molecule in the DFT code, with the learned potential PET-MAD choosing the steps, 2 runs (1 to 2 atoms): 11 to 36 s each on 8 vCPUs (AMD EPYC).", "r²SCAN+rVV10 single point of a molecule in the DFT code, with a search for lower electronic states, 2 runs (1 to 2 atoms): 14 to 39 s each on 8 vCPUs (AMD EPYC).", "r²SCAN+rVV10 search for saddles and their ends in the DFT code, with the learned potential PET-MAD choosing the steps, 2 runs (85 atoms): 3,626 to 38,544 s each on 16 vCPUs (AMD EPYC, Intel Xeon).", "search for the lowest product with the learned potential PET-MAD and D3(BJ) (85 atoms): 129 s on 16 vCPUs (AMD EPYC).", "first guesses at the step's saddles with the learned potential PET-MAD and D3(BJ) (85 atoms): 295 s on 16 vCPUs (AMD EPYC).", "relaxations with a learned potential, and not DFT (84 atoms): 15 s on one shared H100.", "checks of the proposed structures with the learned potential PET-MAD and D3(BJ) (85 atoms): 20 s on 8 vCPUs (Intel Xeon).", "rev-vdW-DF2 single point of a molecule in the DFT code, with a search for lower electronic states, 2 runs (1 to 2 atoms): 8 to 11 s each on 8 vCPUs (AMD EPYC).", "RPBE single point of a molecule in the DFT code, with a search for lower electronic states, 2 runs (1 to 2 atoms): 5 to 8 s each on 8 vCPUs (AMD EPYC).", "HSE06-D3(BJ) single point of a molecule in the DFT code, with a search for lower electronic states, 2 runs (1 to 2 atoms): 8 to 11 s each on 8 vCPUs (AMD EPYC).", "rev-vdW-DF2 single point, with a search for lower electronic states, 4 runs (83 to 85 atoms): 117 to 166 s each on 16 vCPUs (AMD EPYC, Intel Xeon, Intel Xeon 6975P-C).", "RPBE single point, with a search for lower electronic states, 4 runs (83 to 85 atoms): 140 to 315 s each on 16 vCPUs (AMD EPYC, AMD EPYC 9755, Intel Xeon).", "HSE06-D3(BJ) single point, with a search for lower electronic states, 3 runs (83 to 85 atoms): 26 to 28 s each on one H100.", "HSE06-D3(BJ) single point, with a search for lower electronic states (84 atoms): 2,376 s on 16 vCPUs (Intel Xeon).", "r²SCAN+rVV10 force constants by finite differences in the DFT code, 4 runs (83 to 85 atoms): 974 to 3,123 s each on 16 vCPUs (AMD EPYC, AMD EPYC 9755, Intel Xeon).", "r²SCAN+rVV10 force constants by finite differences in the DFT code, 2 runs (1 to 2 atoms): 21 to 29 s each on 8 vCPUs (AMD EPYC)."]}